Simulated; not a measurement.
{"formula": "Zr6RhAs2", "space_group": "P-62m", "property": "relaxed structure and formation energy", "method": {"name": "r²SCAN", "program": "dft", "known_error": "On compounds other than oxides and halides in our tests, it missed measured formation enthalpies by 0.06 eV per atom and volumes by 1.6% on average. Its competing phases and elements may have used any of our builds. Put on one zero, their energies agreed within 0.13 meV per atom in nine of ten, but about one magnetic run in fifty ended in another state."}, "notes": ["A learned potential took the relaxation's first steps, and DFT finished it. No distortion of lower symmetry was looked for, except any that an order of spins or orbitals brings, so the crystal may be unstable against one.", "The hull is built from a list of measured and predicted phases of these elements, in the same method. Most of those were relaxed by a learned potential and then loosely by DFT, which in a few left the potential's cell as it was.", "In our tests the cohesive energies of 22 transition metals missed by 0.4 eV per atom on average, and a compound carries its elements' errors in proportion.", "The states at the Fermi level are averaged over about 0.1 eV.", "A label such as Zr1 counts that element's sites, in the structure's order.", "The formation energy is relative to ω-Zr (lower in r²SCAN than its usual form), fcc Rh and black As (not its usual form).", "Our list of phases has no other structure of this formula, so none was compared."], "values": {"formation_energy_eV_per_atom": -0.89, "energy_above_hull_meV_per_atom": 24, "cohesive_energy_eV_per_atom": 5.93, "band_gap_eV": 0.0, "states_at_fermi_level_per_eV_per_atom": 0.75, "unenhanced_sommerfeld_coefficient_mJ_per_K2_per_mol_of_atoms": 1.77, "density_g_per_cm3": 7.4, "volume_Å3_per_atom": 19.96, "magnetic_order": "none", "dimensions_of_bonding": 3, "is_polar": false, "nearest_neighbours_Å": {"Zr–Rh": 2.65, "Zr–As": 2.87}, "neighbours": {"Zr1": "4 As at 2.91 Å, 8 Zr (2 at 3.08, 4 at 3.29 and 2 at 3.60 Å) and 1 Rh at 3.15 Å", "Zr2": "2 Rh at 2.65 Å, 2 As at 2.87 Å and 10 Zr at 3.08 to 3.60 Å", "Rh": "9 Zr (6 at 2.65 and 3 at 3.15 Å)", "As": "9 Zr (3 at 2.87 and 6 at 2.91 Å)"}, "shortest_distances_of_other_pairs_Å": {"Rh–Rh": 3.6}, "lowest_mixture_of_other_formulas": [{"formula": "Zr3As", "space_group": "P4_2/n", "share_of_atoms": 0.533, "formation_energy_eV_per_atom": -0.834, "structure_is_from": "the Materials Project"}, {"formula": "Zr7As4", "space_group": "C2/m", "share_of_atoms": 0.244, "formation_energy_eV_per_atom": -1.126, "structure_is_from": "the Materials Project"}, {"formula": "ZrRh", "space_group": "Pnma", "share_of_atoms": 0.222, "formation_energy_eV_per_atom": -0.871, "structure_is_from": "the Materials Project"}], "energy_above_that_mixture_meV_per_atom": 24}, "structure": {"cell": {"a": 7.588, "c": 3.603}, "sites": [["Zr", "3f", 0.4146, 0, 0], ["Zr", "3g", 0.7446, 0, 0.5], ["Rh", "1a", 0, 0, 0], ["As", "2d", "1/3", "2/3", 0.5]], "relaxed_in": "r²SCAN", "before_relaxation": {"source": "a calculated one from the Alexandria database", "space_group": "P-62m", "cell": {"a": 7.616, "c": 3.611}, "sites": [["Zr", "3f", 0.4141, 0, 0], ["Zr", "3g", 0.7425, 0, 0.5], ["Rh", "1a", 0, 0, 0], ["As", "2d", "1/3", "2/3", 0.5]]}}, "notes_on_the_results": {"notes": ["Through its 4 As, Zr1 shares edges with 8 Zr, and corners with 16 Zr (Zr–As–Zr 69 to 142°). Through its 2 As, Zr2 shares edges with 2 Zr, and corners with 12 Zr (Zr–As–Zr 69 to 142°). That count leaves out Rh.", "The relaxed crystal is itself among the listed phases, one built by analogy with a form of Zr₆CoAs₂.", "No lower state came from starting with parallel spins."]}, "run_times": {"relaxation_and_ground_state": ["The learned potential PET-MAD, first guess at the structure, which DFT may not use (9 atoms): 11 s on 4 vCPUs (Intel Xeon).", "r²SCAN single point, 5 runs (9 atoms): from 15 s (250 k-points, light settings) to 26 s (250 k-points, spin-polarised, light settings) on 4 vCPUs (AMD EPYC), summing to 1.8 min.", "r²SCAN relaxation (9 atoms, 250 k-points, 5 steps): 22 s on 4 vCPUs (AMD EPYC).", "r²SCAN single point with band energies (9 atoms, 297 k-points, bands at 132 k-points): 12 s on 16 vCPUs (AMD EPYC).", "Together these used 13 vCPU-minutes."]}}